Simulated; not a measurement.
{"formula": "V4PtGa", "space_group": "Cmc2_1", "property": "electric field gradients and quadrupole couplings", "method": {"name": "r²SCAN", "program": "dft", "known_error": "These runs use's own PAW data, which differ from the ground state's."}, "notes": ["The gradients are for atoms at rest. Vzz is the tensor's principal value of largest size. A coupling is the size of eQVzz/h, for the isotope's tabulated quadrupole moment Q (Stone, IAEA, INDC(NDS)-0833, 2021). A site's number counts its element's sites in the structure's order.", "Spin–orbit coupling is left out, which can move the gradients at and beside Pt. In our tests it moved some heavy elements' by next to nothing, and Bi's in Bi₂Se₃ by over half.", "We haven't compared a gradient at Pt with measurement, so the known error doesn't cover it."], "caution": "Some of these results are doubtful; see the notes after them.", "structure": {"cell": {"a": 3.107, "b": 12.704, "c": 8.34}, "sites": [["V", "4a", 0, 0.007, 0], ["V", "4a", 0, 0.1678, 0.2278], ["V", "4a", 0, 0.3345, 0.491], ["V", "4a", 0, 0.4886, 0.7406], ["Pt", "4a", 0, 0.1604, 0.7392], ["Ga", "4a", 0, 0.3371, 0.9825]], "relaxed_in": "r²SCAN", "starting_structure": "a calculated one from the Alexandria database"}, "values": {"sites": {"V1": {"Vzz_1e21_V_per_m2": 3.49, "asymmetry": 0.52, "isotope": "51V", "quadrupole_coupling_size_MHz": 4.39, "highest_NQR_line_MHz": 0.914}, "V2": {"Vzz_1e21_V_per_m2": 1.57, "asymmetry": 0.81, "isotope": "51V", "quadrupole_coupling_size_MHz": 1.98, "highest_NQR_line_MHz": 0.394}, "V3": {"Vzz_1e21_V_per_m2": 2.73, "asymmetry": 0.71, "isotope": "51V", "quadrupole_coupling_size_MHz": 3.43, "highest_NQR_line_MHz": 0.697}, "V4": {"Vzz_1e21_V_per_m2": 3.11, "asymmetry": 0.17, "isotope": "51V", "quadrupole_coupling_size_MHz": 3.91, "highest_NQR_line_MHz": 0.835}, "Pt": {"Vzz_1e21_V_per_m2": 22.9, "asymmetry": 0.85, "Vzz_axis": "along a"}, "Ga": {"Vzz_1e21_V_per_m2": -4.0, "asymmetry": 0.3, "isotope": "69Ga", "quadrupole_coupling_size_MHz": 16.5, "highest_NQR_line_MHz": 8.39}}}, "ground_state": {"method": "r²SCAN", "program": "dft", "energy_above_hull_meV_per_atom": 99, "magnetic_order": "none"}, "notes_on_the_results": {"notes": ["By Löwdin's projections in the DFT code, Pt's d orbitals hold 8.90 electrons, and dxy + dx²−y² − (dxz + dyz)/2 − dz² is −0.04, with z along the axis of Vzz. These counts move charge from anions to cations, so they compare only between sites with like neighbours, and to about 0.03 electron. A positive imbalance makes Vzz more positive, but uneven p orbitals, which aren't counted, often outweigh it.", "The gradient at Pt is what is left of large parts that cancel.", "At V1, V2, V3, V4 and Ga, a coarser mesh of k-points may change the gradient by up to a quarter, or by 0.04 × 10²¹ V/m² where it is small.", "Where the asymmetry is near 1, Vzz's sign and axis say little."]}, "run_times": {"this_property": ["r²SCAN single point with electric field gradients (12 atoms, 1,152 k-points): 2.7 min on 4 vCPUs (Intel Xeon).", "r²SCAN single point with electric field gradients on a coarser k-mesh as a check (12 atoms, 640 k-points): 1.9 min on 4 vCPUs (Intel Xeon).", "r²SCAN single point (12 atoms, 640 k-points): 55 s on 16 vCPUs (Intel Xeon).", "Together these used 33 vCPU-minutes."]}}